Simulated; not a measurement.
{"formula": "Bi2ZnO4", "space_group": "C2/m", "property": "relaxed structure and formation energy", "method": {"name": "r²SCAN+rVV10", "program": "dft", "known_error": "On layered crystals in our tests, it missed measured formation enthalpies by 0.08 eV per atom and volumes by 1.9% on average. Its competing phases and elements may have used one too. Put on one zero, their energies agreed within 0.13 meV per atom in nine of ten, but about one magnetic run in fifty ended in another state."}, "notes": ["The values with spin–orbit coupling rest on a further run, with no atom moved. All the others leave it out. In our tests on four compounds of Pb, formation energies lay 0.12 eV per atom below measured enthalpies on average without the coupling, and 0.03 below with it.", "The hull is built from a list of measured and predicted phases of these elements, in the same method. Most of those were relaxed by a learned potential and then loosely by DFT, which in a few left the potential's cell as it was.", "Without spin–orbit coupling, which lowers free atoms of Tl, Pb, Bi and Po, the cohesive energy is too high.", "A label such as Bi1 counts that element's sites, in the structure's order.", "The formation energy is relative to rhombohedral Bi, hcp Zn and O₂ molecules.", "The gap of an oxide of Zn, Cd, In or tetravalent Sn in r²SCAN+rVV10 is often half the real one.", "With spin–orbit coupling a gap in r²SCAN+rVV10 is usually too narrow, so it needn't be nearer the real one than the gap without."], "caution": "Some of these results are doubtful; see the notes after them.", "structure": {"cell": {"a": 10.201, "b": 3.371, "c": 13.038, "beta": 112.34}, "sites": [["Bi", "4i", 0.2123, 0, 0.3657], ["Bi", "4i", 0.3422, 0, 0.1346], ["Zn", "2a", 0, 0, 0], ["Zn", "2c", 0, 0, 0.5], ["O", "4i", 0.0098, 0, 0.8529], ["O", "4i", 0.1547, 0, 0.6522], ["O", "4i", 0.3411, 0, 0.9696], ["O", "4i", 0.3744, 0, 0.53]], "relaxed_in": "r²SCAN+rVV10", "before_relaxation": {"source": "a guess, made by putting other elements into a structure that a learned potential had relaxed, and scaling its cell", "space_group": "C2/m", "cell": {"a": 12.478, "b": 3.471, "c": 12.075, "beta": 119.59}, "sites": [["Bi", "4i", 0.2136, 0, 0.3615], ["Bi", "4i", 0.346, 0, 0.1396], ["Zn", "2a", 0, 0, 0], ["Zn", "2c", 0, 0, 0.5], ["O", "4i", 0.0237, 0, 0.8472], ["O", "4i", 0.167, 0, 0.6529], ["O", "4i", 0.2961, 0, 0.9452], ["O", "4i", 0.3486, 0, 0.5598]]}}, "values": {"formation_energy_eV_per_atom": -1.353, "energy_above_hull_meV_per_atom": 84, "cohesive_energy_eV_per_atom": 3.95, "band_gap_eV": 2.11, "gap_is_direct": false, "least_direct_gap_eV": 2.21, "density_g_per_cm3": 8.77, "volume_Å3_per_atom": 14.81, "magnetic_order": "none", "formation_energy_with_spin_orbit_eV_per_atom": -1.236, "band_gap_with_spin_orbit_eV": 1.91, "least_direct_gap_with_spin_orbit_eV": 2.01, "dimensions_of_bonding": 2, "is_polar": false, "nearest_neighbours_Å": {"Zn–O": 1.96, "Bi–O": 2.15}, "neighbours": {"Bi1": "6 O (3 at 2.15 to 2.23, 2 at 2.53 and 1 at 2.89 Å)", "Bi2": "5 O (1 at 2.15, 2 at 2.23 and 2 at 2.50 Å)", "Zn1": "6 O (2 at 1.96 and 4 at 2.27 Å, the nearest two 180° apart) [ZnO₆ octahedron, uneven bonds, angles 83 to 97°]", "Zn2": "6 O (2 at 2.01 and 4 at 2.24 Å) [ZnO₆ octahedron, uneven bonds, angles 82 to 98°]", "O1": "1 Zn at 1.96 Å and 3 Bi (2 at 2.23 and 1 at 2.89 Å)", "O2": "1 Zn at 2.01 Å and 2 Bi at 2.23 Å", "O3 and O4": "3 Bi (1 at 2.15 and 2 at 2.50 to 2.53 Å) and 2 Zn at 2.24 to 2.27 Å"}, "shortest_distances_of_other_pairs_Å": {"Bi–Zn": 3.26, "Bi–Bi": 3.37, "Zn–Zn": 3.37}, "lowest_mixture_of_other_formulas": [{"formula": "Bi2O3", "space_group": "P2_1/c", "share_of_atoms": 0.714, "formation_energy_eV_per_atom": -1.346, "structure_is_from": "the Materials Project"}, {"formula": "ZnO", "space_group": "P6_3mc", "share_of_atoms": 0.286, "formation_energy_eV_per_atom": -1.665, "structure_is_from": "the Materials Project"}], "energy_above_that_mixture_meV_per_atom": 84}, "notes_on_the_results": {"notes": ["DFT reaches this structure both by itself and after a learned potential has taken the relaxation's first steps. No distortion of lower symmetry was looked for, except any that an order of spins or orbitals brings, so the crystal may be unstable against one.", "In a separate calculation of its elastic constants at 0 K, a strain lowered the structure's energy, so it came out mechanically unstable. These values are for it undistorted.", "The crystal's relaxation moved far from the starting structure.", "The strongest bonds, judged by their lengths, form layers, and the shortest contact between those is Bi–O at 2.89 Å.", "Another structure of this formula, one built by analogy with a form of ZnSb₂O₄, in space group P4_2/mbc, lies 30 meV per atom below the crystal. That structure has a formation energy of −1.382 eV per atom and 15.8 Å³ per atom, and is listed with 28 atoms in its primitive cell. On its own mesh of k-points, that structure's gap is 2.5 eV in r²SCAN+rVV10.", "No moments survive from a start with parallel spins.", "The band gap is indirect, from the zone-boundary point k = (1, 0, 0) to a point near k = (0.75, 0, −0.4). At their nearest, the two edges' k-points lie 0.29 Å⁻¹ apart. The least direct gap lies at the zone-boundary point k = (1, 0, 0). Here k is in the reciprocal axes of the conventional cell."]}, "run_times": {"relaxation_and_ground_state": ["The learned potential PET-MAD, first guess at the structure, which DFT may not use (14 atoms): 12 s on 4 vCPUs (Intel Xeon).", "r²SCAN+rVV10 single point, 3 runs (14 atoms): from 9 s (36 k-points) to 13 s (54 k-points, spin-polarised) on 4 vCPUs (AMD EPYC), summing to 34 s.", "r²SCAN+rVV10 relaxation, 4 runs (14 atoms): from 4 s (36 k-points, 5 steps) to 10 s (54 k-points, 9 steps) on 16 vCPUs (AMD EPYC), summing to 30 s.", "r²SCAN+rVV10 single point with band energies (14 atoms, 64 k-points, bands at 104 k-points): 10 s on 16 vCPUs (AMD EPYC).", "r²SCAN+rVV10 single point with band energies (14 atoms, 64 k-points, bands at 17 k-points): 11 s on 4 vCPUs (AMD EPYC).", "r²SCAN+rVV10+SOC single point with band energies, 2 runs (14 atoms, 36 k-points): 10 s (bands at 11 k-points) and 12 s (with a search for the band edges over many further k-points) on 16 vCPUs (AMD EPYC).", "Together these used 20 vCPU-minutes."]}}